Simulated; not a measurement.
{"formula": "Y3InS6", "space_group": "Cmc2_1", "property": "elastic stiffness", "method": {"name": "r²SCAN, from the stresses under strains of about 1% with the atoms relaxed, at 0 K", "program": "dft", "known_error": "In our tests of r²SCAN on semiconductors and insulators without moments, the bulk modulus was typically 6% from the measured one (167 crystals), and the shear modulus 4%, mostly too high (57)."}, "notes": ["The constants are the independent ones, in Voigt's notation, with x along a and y in the plane of a and b.", "The first three moduli are a polycrystal's, as Hill's means of Reuss's and Voigt's bounds, and they give the sound speeds and the Debye temperature. The hydrostatic bulk modulus is a single crystal's, in the limit of zero pressure. The minimum conductivity is Cahill's estimate of what vibrations alone would carry in the same solid fully disordered, at high temperature, and isn't the crystal's.", "An elastically stable crystal can still have unstable vibrations.", "The remaining notes are on the crystal's structure and ground state.", "The gap in r²SCAN is typically 20 to 30% too narrow, by our tests."], "values": {"bulk_modulus_GPa": 67.4, "shear_modulus_GPa": 31.5, "young_modulus_GPa": 81.8, "poisson_ratio": 0.3, "elastically_stable": true, "elastic_constants_GPa": {"C11": 136, "C12": 34.1, "C13": 41.4, "C22": 111, "C23": 35.1, "C33": 143, "C44": 25.2, "C55": 25.6, "C66": 22.1}, "density_g_per_cm3": 4.03, "hydrostatic_bulk_modulus_GPa": 66.8, "bulk_modulus_bounds_GPa": [66.8, 67.9], "shear_modulus_bounds_GPa": [29.8, 33.2], "universal_anisotropy_index": 0.58, "bulk_over_shear_modulus": 2.14, "young_moduli_along_x_y_z_GPa": [119, 97.3, 125], "linear_compressibilities_along_x_y_z_per_TPa": [4.5, 6.35, 4.12], "longitudinal_sound_speed_km_per_s": 5.21, "transverse_sound_speed_km_per_s": 2.8, "mean_sound_speed_km_per_s": 3.12, "debye_temperature_K": 324, "minimum_lattice_thermal_conductivity_W_per_m_K": 0.73}, "structure": {"cell": {"a": 10.72, "b": 13.388, "c": 6.594}, "sites": [["Y", "4a", 0, 0.096, 0], ["Y", "8b", 0.1865, 0.4009, 0.0863], ["In", "4a", 0, 0.2986, 0.6129], ["S", "4a", 0, 0.2806, 0.2464], ["S", "4a", 0, 0.466, 0.7821], ["S", "8b", 0.1627, 0.031, 0.2912], ["S", "8b", 0.1719, 0.2279, 0.8167]], "relaxed_in": "r²SCAN", "starting_structure": "a calculated one from the Alexandria database"}, "ground_state": {"method": "r²SCAN", "program": "dft", "energy_above_hull_meV_per_atom": 13, "magnetic_order": "none"}, "run_times": {"this_property": ["r²SCAN relaxation in a fixed cell for the elastic constants, 7 runs (20 atoms, 48 k-points): from 9 s (3 steps) to 52 s (5 steps) on 16 vCPUs, summing to 3.8 min."]}}